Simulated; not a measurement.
{"formula": "MgTiO3", "space_group": "R-3", "property": "a calculation that gave no result", "of": "the cohesive energy, and the share of it that comes from correlation", "method": {"name": "AFQMC on cohesion, starting from the crystal as relaxed in r²SCAN", "program": "Our DFT code; VASP 6.6.1", "in_general": "Auxiliary-field quantum Monte Carlo (AFQMC), without a constraint, in a supercell of up to 168 electrons, carried to the infinite crystal by Hartree–Fock and the random-phase approximation (RPA). It leaves out vibrations and spin–orbit coupling. Our DFT code does the random walk, with harder atomic datasets than a ground state's, at their own cutoff. VASP gives Hartree–Fock and the RPA. Our own scripts choose the supercells, extrapolate in the basis and the k-mesh, and add the parts."}, "notes": ["Its times may leave out other runs that it had begun."], "structure": {"cell": {"a": 5.054, "c": 13.879}, "sites": [["Mg", "6c", 0, 0, 0.1454], ["Ti", "6c", 0, 0, 0.356], ["O", "18f", 0.0177, 0.3717, 0.92]], "relaxed_in": "r²SCAN", "starting_structure": "a measured one from the Crystallography Open Database"}, "notes_on_the_results": {"notes": ["Our DFT code calculated the energy by auxiliary-field quantum Monte Carlo (AFQMC) for the structure that r²SCAN relaxed, in a supercell of 10 atoms at one k-point, with a basis made from PBEsol's orbitals. VASP carried it to the infinite crystal by the random-phase approximation (RPA) on Hartree–Fock orbitals. There is no value, since the walk, which has no constraint, lost its mean phase in this supercell, so that its energy may be off by more than its error. Its energies give a cohesive energy of 6.10 ± 0.10 eV per atom, which is too unsure to count as a value. On the same structure, Hartree–Fock gives 3.79 eV per atom, and with the RPA's correlation on its orbitals it gives 5.58."]}, "run_times": {"this_calculation": ["Our DFT code, PBEsol ground state (10 atoms, 3×3×3 k-mesh): 2 s on 4 vCPUs (Intel Xeon).", "Our DFT code, free-projection AFQMC energy with its PBEsol orbitals (10 atoms, 1 k-point, 48 correlated electrons, 156 orbitals, statistical error of 1.3 meV per atom): 5.8 min on 16 vCPUs (Intel Xeon).", "Our DFT code, free-projection AFQMC energy with its PBEsol orbitals (10 atoms, 1 k-point, 48 correlated electrons, 288 orbitals, statistical error of 1.2 meV per atom): 29 min on 32 vCPUs (Intel Xeon)."]}}